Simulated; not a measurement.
{"formula": "Ru3Ir5", "space_group": "Cmmm", "property": "orbital make-up of the electronic states", "method": {"name": "r²SCAN, with Löwdin's projections of the states", "program": "our DFT code", "known_error": "In our tests on 61 crystals, our DFT code and VASP agreed within 0.05 eV on a centre and 1 point on a share nine times in ten, but another choice of orbitals often changes a share by 10 to 60% of itself, and typically moves a centre by 0.1 eV, or by 0.3 for an early metal's d and 0.7 for a metal's p."}, "notes": ["Our DFT code projects the states on free atoms' orbitals, made orthogonal by Löwdin's method, and our own script averages over energy, so counts and shares are approximate.", "A shell's centre is the mean energy of the middle 80% of its filled states, over all its element's atoms, and its marks are the means around their 10% and 90% points. Its count includes its share of the bonds, so a formally empty shell has one too.", "Energies are from the Fermi level, and states are counted down to −12 eV. A shell may have gaps between its marks, so its centre is a mean and needn't be a level. Weight in a distant band can pull a mark far out, and the centre too.", "Densities of states are of both spins, and are converged to about 5%, except beside narrow peaks and in dips. Those at the Fermi level are averaged over about 0.1 eV, so beside a steep edge they take in its tail.", "The rest of the states lies in shells that aren't named, such as most elements' outer s, or in no orbital, as between the atoms. Most metals' empty p shells aren't projected on, so their neighbours' counts and shares take in part of that weight.", "These states are calculated without spin–orbit coupling, which would split Ir 5d."], "values": {"filled_shells": {"Ru 4d": {"electrons_per_atom": 7.2, "centre_eV": -3.27, "lower_mark_eV": -6.4, "upper_mark_eV": -0.6}, "Ir 5d": {"electrons_per_atom": 7.8, "centre_eV": -3.94, "lower_mark_eV": -6.6, "upper_mark_eV": -1.0}}, "states_at_the_fermi_level_per_eV_per_atom": 0.95, "mean_states_per_eV_per_atom_in_ranges_from_the_fermi_level": {"−1.5 to 0 eV": 0.96, "−0.3 to 0 eV": 0.89, "0 to 0.3 eV": 0.88, "0 to 1.5 eV": 1.14}, "shares_at_the_fermi_level_percent": {"Ir 5d": 50, "Ru 4d": 45, "the rest": 5}, "states_at_the_fermi_level_per_eV_per_atom_of_its_element": {"Ru 4d": 1.13, "Ir 5d": 0.76}}, "structure": {"cell": {"a": 7.636, "b": 7.65, "c": 3.816}, "sites": [["Ru", "2a", 0, 0, 0], ["Ru", "4h", 0.2483, 0, 0.5], ["Ir", "2b", 0.5, 0, 0], ["Ir", "4e", 0.25, 0.25, 0], ["Ir", "4j", 0, 0.2486, 0.5]], "relaxed_in": "r²SCAN", "starting_structure": "a calculated one from the Alexandria database"}, "ground_state": {"method": "r²SCAN", "program": "our DFT code", "energy_above_hull_meV_per_atom": 11, "magnetic_order": "none"}, "notes_on_the_results": {"notes": ["Within 1.5 eV of the Fermi level the density of states, per eV and atom and averaged over about 0.1 eV, is highest (1.59) at +1.15 eV. Within 1.5 eV of the Fermi level it is lowest (0.81) at −0.35 eV."]}, "run_times": {"this_property": ["Our DFT code, r²SCAN single point with density of states (8 atoms, 441 k-points, 2,448-point k-mesh for the density of states): 23 s on 16 vCPUs (Intel Xeon)."]}}